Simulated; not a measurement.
{"material": "amorphous Sn₅₂In₄₈ oxide", "nominal_atomic_percent": {"In": 17.39, "O": 63.77, "Sn": 18.84}, "how_its_cells_were_made": "The learned potential PET-MAD-S 1.6 cooled 6 melts of about 101 atoms (starting temperature 3300 to 3800 K) at 73 to 230 K/ps, with its pressure corrected to DFT's, to 45% of their starting temperature, and then to 300 K in a few ps. VASP, in r²SCAN+rVV10 without spin, then relaxed each glass's atoms and volume at 0 K. Springs kept the hot anions from pairing. So fast a quench leaves more disorder than a real glass has, and the composition may really crystallise or unmix.", "cell": "Number 5 of 6. One cell's values scatter about the glass's.", "atoms_in_the_cell": {"In": 18, "O": 65, "Sn": 19}, "structure": {"method": "A learned potential's quench, last relaxed in r²SCAN+rVV10 by our DFT code.", "cubic_cell_side_angstrom": 11.061, "positions_angstrom": {"In": [[5.67, 2.4, 8.33], [10.74, 3.2, 0.83], [6.12, 8.64, 5.94], [8.51, 7.8, 8.75], [10.7, 3.18, 5.23], [7.07, 10.95, 9.5], [9.79, 4.65, 8.74], [9.54, 9.69, 0.03], [6.81, 3.99, 10.59], [4.03, 9.14, 2.81], [8.42, 6.34, 5.3], [0.39, 5.94, 3.56], [7.9, 3.51, 2.97], [4.1, 6.0, 1.65], [1.04, 10.14, 7.87], [9.97, 0.4, 3.15], [1.34, 8.27, 1.09], [2.73, 3.0, 3.34]], "O": [[1.94, 7.35, 10.37], [2.87, 4.79, 0.5], [8.72, 10.11, 1.89], [7.14, 2.69, 1.2], [9.7, 3.17, 7.21], [2.66, 1.02, 10.49], [9.94, 7.86, 5.39], [9.88, 7.7, 10.4], [6.52, 6.4, 6.24], [0.12, 5.12, 11.0], [5.18, 0.16, 8.64], [5.81, 10.67, 5.62], [0.44, 1.43, 4.24], [7.75, 9.01, 7.17], [1.47, 3.33, 6.15], [3.8, 2.36, 7.4], [7.54, 1.96, 9.19], [0.54, 9.89, 0.08], [2.08, 3.44, 9.44], [9.43, 4.51, 1.89], [6.52, 7.06, 9.03], [4.65, 8.64, 10.3], [0.44, 1.04, 8.3], [3.35, 1.21, 4.32], [10.09, 2.91, 9.91], [2.75, 7.43, 2.34], [5.79, 0.17, 0.2], [5.84, 10.36, 2.8], [4.14, 4.72, 3.34], [5.02, 2.87, 10.28], [6.36, 4.35, 8.43], [5.69, 5.66, 0.36], [9.18, 10.91, 9.46], [4.03, 5.53, 6.24], [1.37, 6.65, 5.27], [0.25, 10.19, 5.86], [2.49, 0.27, 6.62], [4.48, 8.04, 7.22], [0.95, 10.38, 2.81], [10.01, 5.14, 4.85], [8.97, 2.22, 4.26], [6.5, 1.88, 3.65], [1.87, 8.05, 7.34], [5.52, 7.96, 1.8], [4.68, 7.5, 4.45], [0.97, 4.02, 3.38], [8.56, 10.52, 4.47], [9.24, 6.27, 7.44], [3.1, 10.17, 1.16], [10.46, 1.13, 1.24], [3.63, 6.03, 8.95], [7.38, 8.03, 4.33], [0.6, 5.63, 8.25], [10.84, 7.16, 2.02], [6.08, 2.1, 6.25], [10.4, 8.8, 7.88], [4.15, 2.23, 1.83], [2.65, 9.87, 9.13], [7.1, 5.08, 4.03], [7.5, 9.08, 10.35], [7.93, 7.32, 1.33], [1.66, 2.41, 1.35], [8.74, 0.54, 6.83], [2.95, 9.38, 4.66], [8.43, 5.31, 10.28]], "Sn": [[9.55, 6.22, 0.69], [9.39, 9.68, 6.18], [4.36, 0.91, 6.08], [7.47, 1.05, 5.25], [5.34, 5.91, 7.85], [9.48, 1.6, 8.49], [5.87, 1.21, 1.9], [1.38, 0.38, 1.06], [1.86, 2.35, 7.74], [3.26, 2.86, 0.06], [1.67, 10.99, 4.69], [5.32, 5.56, 4.71], [7.3, 8.89, 2.59], [3.07, 7.57, 5.71], [1.79, 5.41, 9.9], [4.08, 10.64, 10.35], [3.26, 8.01, 8.96], [6.3, 7.54, 10.98], [0.07, 7.05, 6.88]]}}, "density": {"method": "The volume that VASP's r²SCAN+rVV10 gave after the learned potential's quench.", "known_error": "It was 4% from the measured density (root mean square) in 45 oxide glasses and dense films.", "g_per_cm3": 6.58}, "thermal_conductivity": {"method": "Calculated by the harmonic theory of Allen and Feldman, in r²SCAN+rVV10 without spin, by our plane-wave PAW DFT code. That relaxed the cell's atoms again at its volume, to 0.003 eV/Å, and found its force constants by perturbation theory, at 500 eV and Γ. They were interpolated to 4×4×4 wavevectors, with the long-ranged forces of the Born charges. A mode's diffusivity sums its couplings to the others by the heat flux, and we gave that sum's delta function a Gaussian's standard deviation of 1 meV, which is four spacings of the lower half of the modes. The modes have Bose–Einstein statistics, and the structure is frozen at every temperature. Anharmonicity, the long free paths of sound waves, any electrons' heat and a film's interfaces are left out.", "known_error": "It usually reads low, and it failed its check on films. For about 55 bulk oxide glasses at room temperature, it gave a median 0.8 of the measured value, and 0.65 to 1.1 for eight in ten. About a quarter of those were measured as diffusivities, which we multiplied by our own heat capacities. For 19 oxide and nitride films the median was 0.8 too, but that range was 0.5 to 1.6, and it predicted the changes between one laboratory's films no better than assuming none. In–Zn and In–Ga–Zn oxides read 0.45 to 0.75, and no oxide of Hf or Zr could be checked. Other temperatures are nearly unchecked, and the cold values can be much lower still, as Si₃N₄'s was at 100 K.", "at_300_k_w_per_m_k": 0.765, "along_x_y_and_z_at_300_k_w_per_m_k": [0.837, 0.75, 0.707], "by_temperature_w_per_m_k": {"100 K": 0.423, "150 K": 0.558, "200 K": 0.652, "250 K": 0.718, "300 K": 0.765, "400 K": 0.822, "500 K": 0.853, "600 K": 0.872}}, "dielectric_response": {"method": "Perturbation theory in r²SCAN+rVV10 by our DFT code, on a shifted 2×2×2 mesh, with the ions' part from the harmonic modes at Γ. One soft mode can dominate that part in a cell.", "known_error": "These weren't themselves checked against measurements. In 356 oxide cells both constants were a median 2% above those of a method in VASP, whose static constant erred by about 25% against measured oxides. That one was 1.6 to 1.8 times too high for five of nine films with much La or Zr, and only 0.4 to 0.6 of the four highest measured constants, those of Nb₂O₅, SrTa₂O₆, LaLuO₃ and a bismuth borate.", "electronic_dielectric_constant": 4.26, "static_dielectric_constant": 14.3, "mean_born_charges_e": {"In": 3.33, "O": -2.09, "Sn": 4.0}}, "notes_on_the_results": {"remarks": ["1 of the 6 melts showed Bragg peaks at first, and ended amorphous only when cooled again, faster."]}, "run_times": ["r²SCAN+rVV10 relaxation, perturbation theory with a field and Allen–Feldman sums in our DFT code (102 atoms): 738 s on 16 vCPUs (AMD EPYC)."]}